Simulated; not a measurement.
{"formula": "Pd4Cu5Ge", "space_group": "P-1", "property": "Bader charges", "method": {"name": "r²SCAN, with Bader's analysis of the density", "program": "our DFT code", "known_error": "In our tests on over 100 crystals, our DFT code's and VASP's mean charges of an element differed by 0.01 e in the median, and by about 0.3 e at most, in perchlorates, where our DFT code's match a calculation with all the electrons."}, "notes": ["Sites are numbered by element in the order of the structure's list, and are given only where an element's atoms differ by 0.05 e or more.", "A Bader charge is not an oxidation state: in a salt it's usually smaller, and in an alloy it also counts how the atoms share the space.", "Our own script averages the atoms' charges, and gives any maximum of the density on a bond between two like atoms of a non-metal or metalloid to those atoms.", "Electrons between the atoms, as in an electride, count as an atom's unless the density has a maximum there."], "values": {"mean_charges_e": {"Pd": -0.32, "Cu": 0.17, "Ge": 0.41}, "charges_of_unlike_sites_e": {"Cu1": 0.12, "Cu2": 0.19, "Cu3": 0.18}, "mean_basin_volumes_Å3": {"Pd": 15.6, "Cu": 11.3, "Ge": 13.0}}, "structure": {"cell": {"a": 4.412, "b": 5.277, "c": 6.106, "alpha": 75.97, "beta": 74.07, "gamma": 79.79}, "sites": [["Pd", "2i", 0.1824, 0.7895, 0.6151], ["Pd", "2i", 0.3761, 0.6008, 0.1988], ["Cu", "1a", 0, 0, 0], ["Cu", "2i", 0.219, 0.2827, 0.6011], ["Cu", "2i", 0.4117, 0.0831, 0.2009], ["Ge", "1c", 0, 0.5, 0]], "relaxed_in": "r²SCAN", "starting_structure": "a calculated one from the Alexandria database"}, "ground_state": {"method": "r²SCAN", "program": "our DFT code", "energy_above_hull_meV_per_atom": 28, "magnetic_order": "none"}, "run_times": {"this_property": ["Our DFT code, r²SCAN single point with Bader charges (10 atoms, 672 k-points): 48 s on 16 vCPUs (AMD EPYC)."]}}